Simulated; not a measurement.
{"formula": "TiP2Se6", "space_group": "R3", "property": "infrared spectrum", "method": {"name": "r²SCAN+rVV10, from the harmonic vibrations at Γ and the Born charges, with the response to a field in r²SCAN", "program": "dft", "known_error": "In our tests of r²SCAN on 200 measured infrared and Raman lines of 41 crystals, half of the frequencies were within 1.6% and nine in ten within 7%, soft ones worst, but no intensity was compared with a measurement."}, "notes": ["By symmetry, the optical modes are 8A + 8E, seen in both Raman and infrared spectra.", "Only a few kinds of bond are examined in naming a mode's motion, so it may also stretch others.", "The lines are at their harmonic, transverse frequencies. Stability away from Γ wasn't calculated. Intensities are areas, averaged over directions and for a mole of the formula as it's written. A relative one has the largest as 100. Brackets give the direction of the field that is absorbed. Only the main shares of the kinetic energy are given.", "The remaining notes are on the crystal's structure and ground state.", "The gap in r²SCAN+rVV10 is typically 20 to 30% too narrow, by our tests."], "structure": {"cell": {"a": 6.348, "c": 19.896}, "sites": [["Ti", "3a", 0, 0, 0], ["P", "3a", 0, 0, 0.2775], ["P", "3a", 0, 0, 0.3873], ["Se", "9b", 0.0178, 0.3722, 0.7506], ["Se", "9b", 0.0202, 0.6453, 0.5817]], "relaxed_in": "r²SCAN+rVV10", "starting_structure": "a calculated one from the Alexandria database"}, "values": {"infrared_active_lines": 16, "strongest_line_cm-1": 246, "its_intensity_km_per_mol": 1470, "total_intensity_km_per_mol": 3139, "highest_polar_longitudinal_frequency_cm-1": 514, "lines": [{"frequency_cm-1": 69, "symmetry": "E (⊥ c)", "relative_intensity": 0, "raman_active": true, "kinetic_energy": "Se 98%", "motion": "bends P₂Se₆ groups"}, {"frequency_cm-1": 78, "symmetry": "A (∥ c)", "relative_intensity": 0, "raman_active": true, "kinetic_energy": "Se 94%", "motion": "turns P₂Se₆ groups"}, {"frequency_cm-1": 86, "symmetry": "A (∥ c)", "relative_intensity": 0, "raman_active": true, "kinetic_energy": "Se 100%", "motion": "bends P₂Se₆ groups"}, {"frequency_cm-1": 107, "symmetry": "E (⊥ c)", "relative_intensity": 5, "raman_active": true, "kinetic_energy": "Se 94%", "motion": "bends P₂Se₆ groups"}, {"frequency_cm-1": 127, "symmetry": "E (⊥ c)", "relative_intensity": 7, "raman_active": true, "kinetic_energy": "Se 92%", "motion": "bends P₂Se₆ groups"}, {"frequency_cm-1": 139, "symmetry": "A (∥ c)", "relative_intensity": 0, "raman_active": true, "kinetic_energy": "Se 52%, P 34%", "motion": "bends P₂Se₆ groups"}, {"frequency_cm-1": 147, "symmetry": "E (⊥ c)", "relative_intensity": 0, "raman_active": true, "kinetic_energy": "Se 84%", "motion": "bends P₂Se₆ groups"}, {"frequency_cm-1": 164, "symmetry": "E (⊥ c)", "relative_intensity": 0, "raman_active": true, "kinetic_energy": "Se 96%", "motion": "bends P₂Se₆ groups"}, {"frequency_cm-1": 171, "symmetry": "A (∥ c)", "relative_intensity": 0, "raman_active": true, "kinetic_energy": "Se 99%", "motion": "bends P₂Se₆ groups"}, {"frequency_cm-1": 216, "symmetry": "A (∥ c)", "relative_intensity": 0, "raman_active": true, "kinetic_energy": "Se 99%", "motion": "stretches P–Se symmetrically"}, {"frequency_cm-1": 246, "symmetry": "E (⊥ c)", "relative_intensity": 100, "raman_active": true, "kinetic_energy": "Ti 78%, Se 21%", "motion": "stretches Ti–Se"}, {"frequency_cm-1": 260, "symmetry": "A (∥ c)", "relative_intensity": 5, "raman_active": true, "kinetic_energy": "Se 50%, Ti 28%, P 22%", "motion": "stretches P–Se symmetrically"}, {"frequency_cm-1": 336, "symmetry": "A (∥ c)", "relative_intensity": 10, "raman_active": true, "kinetic_energy": "Ti 43%, P 34%, Se 23%", "motion": "stretches Ti–Se"}, {"frequency_cm-1": 430, "symmetry": "E (⊥ c)", "relative_intensity": 22, "raman_active": true, "kinetic_energy": "P 82%, Se 18%", "motion": "stretches P–Se antisymmetrically"}, {"frequency_cm-1": 435, "symmetry": "E (⊥ c)", "relative_intensity": 63, "raman_active": true, "kinetic_energy": "P 82%, Se 16%", "motion": "stretches P–Se antisymmetrically"}, {"frequency_cm-1": 514, "symmetry": "A (∥ c)", "relative_intensity": 0, "raman_active": true, "kinetic_energy": "P 98%", "motion": "stretches P–P"}]}, "ground_state": {"method": "r²SCAN+rVV10", "program": "dft", "energy_above_hull_meV_per_atom": 0, "magnetic_order": "none"}, "notes_on_the_results": {"notes": ["The Born charges, as means over directions and each element's atoms, are 3.87 for Ti, 2.15 for P and −1.36 for Se. A line's dipole needn't follow from the mean Born charges, since their principal values run from 0.09 to 3.18 for P and from −2.79 to −0.33 for Se."]}, "run_times": {"this_property": ["r²SCAN+rVV10 finite-difference Γ-point phonons with their ground state (9 atoms, 100 k-points): 85 s on 16 vCPUs (AMD EPYC).", "r²SCAN DFPT permittivity and Born charges with their ground state (9 atoms, 100 k-points, further k-points of its own for the field's response): 24 s on 16 vCPUs (AMD EPYC).", "Together these used 29 vCPU-minutes."]}}